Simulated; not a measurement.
{"formula": "Rb3CaCd2F9", "space_group": "P-3m1", "property": "electric field gradients and quadrupole couplings", "method": {"name": "r²SCAN", "program": "dft", "known_error": "In our tests on 74 crystals, 83 quadrupole couplings of various elements lay typically 10% from the measured ones, and within 25% four times in five, though small ones can be far off."}, "notes": ["The gradients are for atoms at rest. Vzz is the tensor's principal value of largest size. A coupling is the size of eQVzz/h, for the isotope's tabulated quadrupole moment Q (Stone, IAEA, INDC(NDS)-0833, 2021). A site's number counts its element's sites in the structure's order.", "The remaining notes are on the crystal's structure and ground state.", "The gap of a halide in r²SCAN is typically 25 to 35% too narrow, by our tests."], "values": {"sites": {"Rb1": {"Vzz_1e21_V_per_m2": 0.23, "asymmetry": 0.0, "Vzz_axis": "along c", "isotope": "87Rb", "quadrupole_coupling_size_MHz": 0.747, "highest_NQR_line_MHz": 0.374}, "Rb2": {"Vzz_1e21_V_per_m2": -0.101, "asymmetry": 0.0, "Vzz_axis": "along c", "isotope": "87Rb", "quadrupole_coupling_size_MHz": 0.327, "highest_NQR_line_MHz": 0.164}, "Ca": {"Vzz_1e21_V_per_m2": -0.091, "asymmetry": 0.0, "isotope": "43Ca", "quadrupole_coupling_size_MHz": 0.089, "highest_NQR_line_MHz": 0.019}, "Cd": {"Vzz_1e21_V_per_m2": 0.096, "asymmetry": 0.0}, "F1": {"Vzz_1e21_V_per_m2": 7.76, "asymmetry": 0.0}, "F2": {"Vzz_1e21_V_per_m2": 4.17, "asymmetry": 0.0}}}, "structure": {"cell": {"a": 6.258, "c": 7.669}, "sites": [["Rb", "1a", 0, 0, 0], ["Rb", "2d", "1/3", "2/3", 0.3276], ["Ca", "1b", 0, 0, 0.5], ["Cd", "2d", "1/3", "2/3", 0.8326], ["F", "3e", 0.5, 0, 0], ["F", "6i", 0.1666, 0.8334, 0.6676]], "relaxed_in": "r²SCAN", "starting_structure": "a calculated one from the Alexandria database"}, "ground_state": {"method": "r²SCAN", "program": "dft", "energy_above_hull_meV_per_atom": 0, "magnetic_order": "none"}, "run_times": {"this_property": ["r²SCAN single point with electric field gradients (15 atoms, 144 k-points): 9 s on 4 vCPUs (Intel Xeon)."]}}